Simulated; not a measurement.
{"formula": "BiFeO3", "space_group": "C2/m", "property": "electric field gradients and quadrupole couplings", "method": {"name": "r²SCAN+U (U = 2.5 eV on Fe)", "program": "dft", "known_error": "In our tests on 74 crystals, none a known magnet or with a U, 83 quadrupole couplings lay typically 10% from the measured ones, but small ones can be far off, and in four salts with nearly degenerate d orbitals Fe's Mössbauer splittings were mostly 1.6 to 3 times too large."}, "notes": ["The gradients are for atoms at rest. Vzz is the tensor's principal value of largest size. A coupling is the size of eQVzz/h, for the isotope's tabulated quadrupole moment Q (Stone, IAEA, INDC(NDS)-0833, 2021, and for Bi arXiv:2503.19488). A site's number counts its element's sites in the structure's order. The gradients are calculated with harder PAW data than usual, which can change the gradients at elements other than Bi by about a tenth.", "Spin–orbit coupling is left out, which can move the gradients at and beside Bi. In our tests it moved some heavy elements' by next to nothing, and Bi's in Bi₂Se₃ by over half.", "The gradients are those of the magnetic state, whose order, uneven filling of the orbitals or slight distortion can give a site a gradient or an asymmetry that the structure's symmetry forbids. Where it makes a site's atoms differ, the largest is given. An NQR line leaves out the hyperfine field of that order, which would split it.", "The remaining notes are on the crystal's structure and ground state.", "A real form can lie above another if it is made at high pressure or temperature. DFT can also misrank two forms, as r²SCAN puts rutile above anatase, and hcp Co above bcc.", "In our tests on oxides, the gap in r²SCAN with a U missed measured ones by 0.5 eV on average, and was about as often too wide as too narrow.", "With spin–orbit coupling a gap in r²SCAN+U is usually too narrow, so it needn't be nearer the real one than the gap without.", "r²SCAN+U can choose the wrong magnetic order, or give one to a crystal that really has none."], "caution": "The crystal's structure or ground state is in some doubt; see the notes after the results.", "structure": {"cell": {"a": 17.795, "b": 7.856, "c": 5.581, "beta": 108.44}, "sites": [["Bi", "4i", 0.0836, 0, 0.7753], ["Bi", "4i", 0.2529, 0, 0.5407], ["Bi", "4i", 0.4139, 0, 0.2108], ["Fe", "4e", 0.25, 0.25, 0], ["Fe", "8j", 0.0825, 0.2479, 0.3188], ["O", "4g", 0, 0.2182, 0], ["O", "4h", 0, 0.1828, 0.5], ["O", "4i", 0.1148, 0, 0.4151], ["O", "4i", 0.2298, 0, 0.9189], ["O", "4i", 0.442, 0, 0.6301], ["O", "8j", 0.1534, 0.2896, 0.7032], ["O", "8j", 0.1796, 0.2765, 0.2271]], "relaxed_in": "r²SCAN+U (U = 2.5 eV on Fe)", "starting_structure": "a calculated one from the Alexandria database"}, "values": {"sites": {"Bi1": {"Vzz_1e21_V_per_m2": -39.9, "asymmetry": 0.31, "Vzz_axis": "at 33° to its shortest bond (to O)", "isotope": "209Bi", "quadrupole_coupling_size_MHz": 407, "highest_NQR_line_MHz": 67.3}, "Bi2": {"Vzz_1e21_V_per_m2": -20.6, "asymmetry": 0.19, "Vzz_axis": "at 20° to its shortest bond (to O)", "isotope": "209Bi", "quadrupole_coupling_size_MHz": 210, "highest_NQR_line_MHz": 34.9}, "Bi3": {"Vzz_1e21_V_per_m2": -41.5, "asymmetry": 0.59, "Vzz_axis": "at 56° to its shortest bond (to O)", "isotope": "209Bi", "quadrupole_coupling_size_MHz": 423, "highest_NQR_line_MHz": 68.5}, "Fe1": {"Vzz_1e21_V_per_m2": 3.8, "asymmetry": 0.55}, "Fe2": {"Vzz_1e21_V_per_m2": -3.44, "asymmetry": 0.6}, "O1": {"Vzz_1e21_V_per_m2": 3.79, "asymmetry": 0.04, "isotope": "17O", "quadrupole_coupling_size_MHz": 2.34, "highest_NQR_line_MHz": 0.703}, "O2": {"Vzz_1e21_V_per_m2": -1.21, "asymmetry": 0.65, "isotope": "17O", "quadrupole_coupling_size_MHz": 0.75, "highest_NQR_line_MHz": 0.21}, "O3": {"Vzz_1e21_V_per_m2": -1.34, "asymmetry": 0.04, "isotope": "17O", "quadrupole_coupling_size_MHz": 0.831, "highest_NQR_line_MHz": 0.249}, "O4": {"Vzz_1e21_V_per_m2": -3.42, "asymmetry": 0.29, "isotope": "17O", "quadrupole_coupling_size_MHz": 2.12, "highest_NQR_line_MHz": 0.625}, "O5": {"Vzz_1e21_V_per_m2": -2.83, "asymmetry": 0.09, "isotope": "17O", "quadrupole_coupling_size_MHz": 1.75, "highest_NQR_line_MHz": 0.524}, "O6": {"Vzz_1e21_V_per_m2": -3.05, "asymmetry": 0.35, "isotope": "17O", "quadrupole_coupling_size_MHz": 1.89, "highest_NQR_line_MHz": 0.554}, "O7": {"Vzz_1e21_V_per_m2": -3.89, "asymmetry": 0.3, "isotope": "17O", "quadrupole_coupling_size_MHz": 2.41, "highest_NQR_line_MHz": 0.709}}}, "ground_state": {"method": "r²SCAN+U", "program": "dft", "energy_above_hull_meV_per_atom": 15, "magnetic_order": "antiferromagnetic"}, "notes_on_the_results": {"notes": ["By Löwdin's projections, Bi1's p orbital along the axis of Vzz holds 0.62 electrons, and the two across it 0.53 each on average; Bi2's p orbital along the axis of Vzz holds 0.59 electrons, and the two across it 0.53 each on average; Bi3's p orbital along the axis of Vzz holds 0.65 electrons, and the two across it 0.53 each on average. These counts move charge from anions to cations, so they compare only between sites with like neighbours, and to about 0.03 electron. In our tests an imbalance of under 0.2 electron followed the gradient poorly.", "The remaining notes are on the crystal's structure and ground state.", "Another structure of this formula, a measured one (COD 2102909) in space group R3c, lies 11 meV per atom below the crystal.", "The ground state's band edges weren't searched for again with spin–orbit coupling, so its gap with that may be too wide."]}, "run_times": {"this_property": ["r²SCAN+U single point with electric field gradients (30 atoms, 120 k-points, spin-polarised, 800 eV cutoff): 6.0 min on 16 vCPUs (Intel Xeon).", "r²SCAN+U single point (30 atoms, 120 k-points, spin-polarised): 52 s on 16 vCPUs (AMD EPYC).", "Together these used 1.8 vCPU-hours."]}}